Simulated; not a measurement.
{"formula": "La3Ag2Au", "space_group": "Cmmm", "property": "optical response and colour of a metal", "method": {"name": "r²SCAN", "program": "dft", "known_error": "In our tests on 21 metals, its reflectance near 633 nm missed the measured one by 4 percentage points in the median, but by 19 to 28 in copper, TiN and AuAl₂, and in an earlier test by 38 in VN."}, "notes": ["The spectrum is that of independent particles, without local fields or spin–orbit coupling. The free electrons' damping isn't calculated, but taken as 0.1 eV. The transitions between bands are smeared by 0.1 eV, and their lifetimes, which would smooth peaks and dips, are left out.", "A reflectance is a flat surface's at normal incidence, and the colour is that of its mirror reflection in daylight. They and ε are means over polarisations. The film is free-standing and has that mean ε, and the sunlight is AM1.5G. The sphere is far smaller than the wavelength, and a value for a range is a mean over photon energy. The dip is the lowest clear local minimum from 390 to 750 nm, and its place is only rough.", "r²SCAN puts the filled d bands of Ag too high, so any transitions from them begin too low, in a true metal by some tenths of an eV. r²SCAN misplaces the f levels of La, so the transitions from or to them are unreliable.", "The lowest plasmon is taken as the first energy at which ε₁ rises through zero with an ε₂ under 2, or under 5 if that zero is sharp. The strongest peak of energy loss can lie far higher. Over 8 eV ε₁ often grazes zero, so the plasmon can be many eV wide, and another zero could have counted. Its energy hasn't been tested against measurement."], "structure": {"cell": {"a": 5.334, "b": 16.113, "c": 3.828}, "sites": [["La", "2a", 0, 0, 0], ["La", "4i", 0, 0.3397, 0], ["Ag", "4j", 0, 0.1759, 0.5], ["Au", "2c", 0.5, 0, 0.5]], "relaxed_in": "r²SCAN", "starting_structure": "a calculated one from the Alexandria database"}, "values": {"unscreened_plasma_energy_of_free_electrons_eV": 4.58, "least_unscreened_plasma_energy_over_polarisations_eV": 4.29, "polarisation_of_plasmon_and_onset": "none, as they are those of the mean ε", "lowest_plasmon_eV": 11.2, "interband_onset_eV": null, "reflectance_percent": {"450 nm": 47, "550 nm": 59, "633 nm": 53, "650 nm": 53}, "permittivity_at_633_nm": {"ε1": -3.1, "ε2": 14}, "dip_in_reflectance": {"wavelength_nm": 610, "reflectance_percent": 53}, "interband_ε2": {"0.5 eV": 47, "0.75 eV": 32, "1 eV": 24, "1.25 eV": 19, "1.5 eV": 15, "2 eV": 14, "3 eV": 6.1, "5 eV": 6.6}, "plasmonic_quality_−ε1/ε2_at_633_nm": 0.22, "colour_CIELAB": {"L*": 80, "a*": -8, "b*": 9, "C*": 12}, "sunlight_absorbed_by_an_opaque_piece_percent": 40, "daylight_through_a_10_nm_film_percent": 33, "width_of_hyperbolic_range_eV": 0.0, "absorption_of_a_small_sphere_in_water_um2_per_um3": {"400 to 700 nm": 29, "700 to 1350 nm": 7.4}, "mean_interband_ε2_from_800_to_2500_nm": 26}, "ground_state": {"method": "r²SCAN", "program": "dft", "energy_above_hull_meV_per_atom": 21, "magnetic_order": "none"}, "notes_on_the_results": {"notes": ["The free electrons' plasma energy is 4.58 eV (4.7 along a, 4.3 along b and 4.7 along c). The mean ε₁ first rises through zero at 3.43 eV, but with an ε₂ of 5.5 that is too damped to count as a plasmon. The lowest zero that is sharp, or has little loss, is the plasmon at 11.20 eV.", "Up to 8 eV, the mean ε₂ of the transitions between bands has local peaks of 7.2 at 4.3 eV and 8.2 at 5.2 eV. It is already over 1 at 0.3 eV, the lowest energy that is looked at, so no onset is given. A clear window, in which it stays under 1 just above the plasmon, is looked for only where the plasmon lies under 5 eV.", "At 633 nm, depending on the polarisation, it reflects 51% along a, 54% along b and 53% along c, a contrast of 3 points.", "Between 0.5 and 5 eV, a small sphere of it in water absorbs with its most prominent peak at 4.60 eV, where its cross-section for each volume is 57 μm² per μm³ and ε is 0.47 + 5.1i. The sphere's plasmon needs ε₁ near −3.5 and a small ε₂.", "From 5.37 eV to 5.76 eV, ε₁ is negative for one polarisation and positive for another, and that is the widest of several such stretches. But to count as hyperbolic it has to be larger in size than ε₂ in both, and no such range is 0.05 eV wide. Within that stretch it comes nearest at 5.48 eV, where ε is 0.20 + 7.0i along a, −0.21 + 7.1i along b and −0.21 + 6.9i along c."]}, "run_times": {"this_property": ["r²SCAN single point with independent-particle optics (6 atoms, 384 k-points, 192-point k-mesh for the optics, 130 bands, k·p interpolation between the k-points): 87 s on 4 vCPUs (AMD EPYC)."]}}